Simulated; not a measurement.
{"fragment": "AlI3", "formula": "AlI3", "covered_by": "N(CH3)2*, 5 in the cell, or 3.6 a nm²", "face": "Al₃Ti(110)", "about": "Part of a network of reactions for the thermal atomic layer deposition of Al3Ti on itself. The slab was cut from the crystal at rev-vdW-DF2's lattice (a = 3.833, c = 8.610 Å), and is 8.1 Å thick, with its lowest 57% of atoms held and Al outermost. In rev-vdW-DF2 it had the lowest surface energy of 23 endings of 9 low-index faces that aren't polar, each in its smallest cell, at chemical potentials midway between those of the film's equilibria with its two neighbouring solids. In rev-vdW-DF2's tests of this slab with Cl, CO and an adatom, a finer k-mesh than the energies' moved an energy of adsorption by up to 0.03 eV (1.9%), a wider cell (where the site was the same) by 0.007 eV (0.5%), and more held layers by 0.07 eV (4.5%), where the percentages are of those energies' mean size.", "method": "Plane-wave PAW DFT in our DFT code. rev-vdW-DF2 made the structures and vibrations, from starts that learned potentials proposed, and r²SCAN+rVV10, optB88-vdW and RPBE are single points on those structures. optB88-vdW is close kin to rev-vdW-DF2, so their agreement shows little. RPBE has no dispersion, so it binds large fragments too weakly, to the slab and to each other. A star marks what is adsorbed. Energies are electronic, with no zero-point energy unless they say so. PET-MAD ran with D3 dispersion. The slab is Al66Ti18, with its lowest 48 atoms held, in a cell of 1.40 nm² by 27.5 Å, with a dipole correction. Its k-mesh is 2×2 shifted for structures and 3×3 shifted for energies, which are extrapolated from a Gaussian smearing of 0.2 eV. Each energy had a search for lower electronic states. rev-vdW-DF2's also tested for a magnet, and the other methods have spin only where it found one. In a bond or a structure the slab's atoms are marked (s) and the layer's (l), and z is from the slab's highest atom under the layer alone. Atoms count as bonded within 1.22 times the sum of their covalent radii plus 0.1 Å, and hollows of different stacking aren't told apart. Wavenumbers are with the slab held still, so by the reduced mass the stretch of a bond to one of its atoms is too low, by up to about half where that atom is much the lighter. The layer is held still too, so the stretch of a heavy atom's bond to one of its light atoms can be several times too low. The layer's copies are spectators, and whatever the equation names is added to them. Every structure has that same count, which stay whole on the slab but are arranged anew, and its energy is taken against the layer alone, as its own search arranged it, which needn't be the lowest way. What is added can squeeze the spectators into the rest of a small cell, which can cost more than on a wide face at this coverage. Only a metal atom that is added, bare or in a complex, may bond to spectators, and not if one of its ligands is their like. Any other bond to one counts as another species, and so as another step. Whether such a layer would form, or last at a process's temperature, isn't tested here.", "the_layer_alone_in_rev-vdW-DF2": {"copies_by_their_bonds": {"N to 2 Al": 5}}, "known_errors": ["Against 9 binding energies of H, O and small molecules on Ru, Rh and Ir, derived from measurements, the mean absolute error was 0.33 eV (29% of the mean size) in rev-vdW-DF2, 0.49 (43%) in r²SCAN+rVV10, 0.33 (29%) in optB88-vdW and 0.29 (25%) in RPBE. In rev-vdW-DF2, all of them were too strong. RPBE's error is mostly that of NH₃ and two alkanes, which it binds too weakly or not at all. In rev-vdW-DF2, 7 differences between them of over 0.2 eV (0.61 on average) were 25% off, and 100% had the right sign. So rev-vdW-DF2 missed our pass mark (0.2 eV and 25%, with differences under 50% off and 85% right in sign). Trends between faces are barely tested. No measured case had a halogen, a precursor or a large ligand, or was on Mo or a compound.", "In all 26 whole reactions that were checked against tabulated enthalpies (of metal halides, carbonyls and RuO₄), all four methods put the way from the gaseous precursor to the film too far uphill, by a mean 1.6 to 1.9 eV a molecule (47% to 57% of the mean size). Their spread doesn't show this error, and how it's shared among the steps is unknown.", "That check is of clean faces. Among spectators only two values were checked, water's binding among O on Ru and CO's barrier to burning among O on Rh (with 0.44 of a layer, against the measured 0.5), and the mean absolute error was 0.18 eV (20% of the mean size) in rev-vdW-DF2, 0.33 (37%) in r²SCAN+rVV10, 0.18 (21%) in optB88-vdW and 0.27 (30%) in RPBE. These are too few for a pass.", "A lower arrangement may exist. A fragment that is no step's reactant has seldom had such a start.", "Of 161 random states and tops on covered faces, a search twice as long from another seed found one lower by over 0.1 eV for 29 (18%), by 1.12 eV at most, and only a higher one for 25. It found one for 1 of the 2 that had none.", "In 14 random cases with no spin in the narrower cells, VASP's r²SCAN+rVV10 gave the saddles' heights over their two ends within 0.008 eV of this program's on average (1.0% of their mean size), and 0.04 eV at worst."], "search": "The learned potential PET-MAD relaxed 56 starts, and then 32 changes to the lowest. The starts brought the free molecule down onto the layer or into a hole in it, or took its poses from the clean face, so a lower form may lie behind a barrier. Some were set aside, as one of the slab's atoms left its site (4 starts); it broke up (4 starts). Another learned potential relaxed the lowest again. DFT relaxed 5 of the proposed structures.", "reaction": "AlI3(g) → AlI3*", "its_energy_eV": {"covered": {"rev-vdW-DF2": -1.46, "r²SCAN+rVV10": -1.59, "optB88-vdW": -1.54, "RPBE": 0.72, "range": "2.31 eV, 174% of their mean size (0.13 eV without RPBE)", "signs": "differ, but only by RPBE's"}, "clean": {"rev-vdW-DF2": -2.43, "r²SCAN+rVV10": -2.47, "optB88-vdW": -2.38, "RPBE": -1.36}}, "rise_from_the_clean_face_eV": {"rev-vdW-DF2": 0.97, "r²SCAN+rVV10": 0.88, "optB88-vdW": 0.84, "RPBE": 2.08, "range": "1.24 eV, 104% of their mean size (0.13 eV without RPBE)", "signs": "agree"}, "entrance": "PET-MAD pressed the molecule through the layer onto the slab and lifted it off in several ways, and DFT relaxed only the highest point of the lowest one or two, with the height of its centre held and springs that keep its bonds from stretching far, which can raise it. A point whose layer then moved by over 0.8 Å is passed over, so the easiest way in may be lower. It lay 4.4 Å from the slab, and at -0.41 eV against the free molecule in rev-vdW-DF2. So no clear barrier over the gas was seen, but the potential may hide one further in.", "in_rev-vdW-DF2": {"bonded": "Al to 4 Al and 1 Ti; I to 1 Al (×3)", "bonded_on_the_clean_face": "Al to 4 Al and 1 Ti; I to 1 Al (×3)", "bonds_to_the_slab_Å": {"Al1–Ti(s)": [2.64], "Al1–Al(s)": [2.85, 2.93, 2.95, 3.08], "I2–Al(s)": [2.95], "I3–Al(s)": [3.08], "I4–Al(s)": [2.83]}, "own_bonds_Å": {"Al1–I2": 2.74, "Al1–I3": 2.72, "Al1–I4": 2.92}, "bader_charge_e": "not given, as its basins were doubtful", "work_function_eV": {"the_layer_alone": 3.06, "with_it": 3.92}, "wavenumbers_cm-1": "38 48 50 54 63 76 78 87 102 163 248 272", "to_the_nearest_spectators_Å": ["I3–H(l) 2.85", "I4–H(l) 3.01", "I4–H(l) 3.03"], "structure_Å": "Al1 0.00 0.00 1.30; I2 -1.07 1.98 2.88; I3 1.89 -1.21 2.83; I4 -1.81 -1.83 2.69; Ti(s) 0.11 0.06 -1.34; Al(s) 1.49 2.22 -0.23; Al(s) -1.27 -2.16 -0.07; Al(s) -1.28 2.26 -0.06; Al(s) 1.51 -2.12 -0.09; H(l) 4.63 -0.48 2.59; H(l) -3.11 -4.41 1.86; H(l) -0.85 -4.70 2.68"}, "doubts": ["Some of these results are doubtful; see the notes after them."], "notes_on_the_results": {"doubts": ["In rev-vdW-DF2 1 of 4 starts of AlI3* on the clean face didn't stay as they were. The lowest of those became AlI2* + I*, 0.07 eV below the given state, which may be short-lived.", "On PET-MAD 12 of 112 starts of AlI3* on the clean face broke up, so it may split as it lands. Its state is only the lowest that stayed whole."]}, "run_times": ["a search for a fragment's layers with the learned potential PET-MAD (174 atoms): 5,195 s on 16 vCPUs (AMD EPYC).", "anneals by molecular dynamics, and relaxations with a learned potential, and not DFT (129 atoms): 114 s on one shared H100.", "relaxations with a learned potential, and not DFT, 2 runs (129 to 133 atoms): 1 to 2 s each on one shared H100.", "rev-vdW-DF2 relaxation of a slab in our DFT code, 10 runs (129 to 133 atoms): 78 to 191 s each on 16 vCPUs (AMD EPYC).", "rev-vdW-DF2 single point on a slab in our DFT code, with a search for lower electronic states, 7 runs (129 to 133 atoms): 26 to 512 s each on 16 vCPUs (AMD EPYC, Intel Xeon).", "a search for a fragment's poses with the learned potential PET-MAD (88 atoms): 531 s on 16 vCPUs (AMD EPYC).", "a search for a fragment's poses among spectators with the learned potential PET-MAD (133 atoms): 1,129 s on 16 vCPUs (Intel Xeon).", "r²SCAN+rVV10 single point on a slab in our DFT code, with a search for lower electronic states, 4 runs (129 to 133 atoms): 137 to 159 s each on 16 vCPUs (AMD EPYC).", "optB88-vdW single point on a slab in our DFT code, with a search for lower electronic states, 4 runs (129 to 133 atoms): 68 to 81 s each on 16 vCPUs (AMD EPYC, Intel Xeon).", "RPBE single point on a slab in our DFT code, with a search for lower electronic states, 4 runs (129 to 133 atoms): 36 to 51 s each on 16 vCPUs (AMD EPYC).", "rev-vdW-DF2 force constants of an adsorbate by finite differences in our DFT code (133 atoms): 292 s on 16 vCPUs (AMD EPYC).", "rev-vdW-DF2 relaxation with a molecule's height held in our DFT code, with the learned potential PET-MAD choosing the steps, 2 runs (133 atoms): 103 to 161 s each on 16 vCPUs (AMD EPYC, Intel Xeon)."]}